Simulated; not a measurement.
{"formula": "SiO2", "space_group": "P3_221", "property": "core-level shift in X-ray photoemission", "of": {"line": "O 1s", "reference": "IrO₂, in space group 136"}, "method": {"name": "r²SCAN without spin–orbit coupling, with a core electron taken out of one atom in a supercell of 54 atoms, and the valence electrons relaxed (ΔSCF). Our own script subtracts the reference crystal's result", "program": "VASP 6.6.1, with our DFT code and pydefect 0.10.1 for a charged supercell's images", "known_error": "In our tests on 16 lines of oxides with a gap, 11 shifts were 0.4 to 1.5 eV above the measured ones, by 1.1 on average, and the others, which were Ti's and those of the narrow-gap Bi₂O₂Se, were up to 0.8 below them."}, "notes": ["The hole leaves the supercell charged. The screening part includes a correction of +0.95 eV for its periodic images, with the electrons' permittivity of 2.4 that our DFT code gives in r²SCAN.", "Counted from the valence band's top, as the known error's measurements of such crystals are too, a shift tells as much of that top as of the atom's charge. Counted from the Fermi level, as most spectra are, the line would lie higher by up to that top's real distance from the conduction band. The top is r²SCAN's, whose error differs between kinds of state, so a small shift between two crystals with unlike tops may be the functional's.", "A positive shift is a higher binding energy than the reference's. The initial-state part is from the level's depth in the ground state, and the screening part is positive where the hole is screened less well than in the reference. Satellites, vibrations and surfaces are left out.", "The level's depth is from the crystal's own cell, and the screening part from two runs of the supercell with the same settings, with the hole and without. There the hole's atom is a species of its own, and the others may have softer PAW files.", "The reference was calculated at its measured structure.", "The remaining notes are on the crystal's structure and ground state.", "The gap in r²SCAN is typically 20 to 30% too narrow, by our tests."], "structure": {"cell": {"a": 4.923, "c": 5.418}, "sites": [["Si", "3a", 0.4693, 0, "2/3"], ["O", "6c", 0.1448, 0.7315, 0.5483]], "relaxed_in": "r²SCAN", "starting_structure": "a measured one from the Crystallography Open Database"}, "values": {"binding_energy_from_the_valence_band_top_eV": 529.48, "binding_energy_shift_eV": -0.52, "initial_state_part_eV": -3.94, "screening_part_eV": 3.41, "counted_from": "the valence band's top", "reference_counted_from": "the Fermi level"}, "ground_state": {"method": "r²SCAN", "program": "our DFT code", "energy_above_hull_meV_per_atom": 0, "magnetic_order": "none"}, "run_times": {"this_property": ["Our DFT code, r²SCAN DFPT permittivity and Born charges with their ground state (9 atoms, 5×5×5 k-mesh, 5×5×5 k-mesh for the density and further k-points of its own for the field's response): 6 s on 16 vCPUs (AMD EPYC).", "pydefect, image-charge correction: 2 s on 4 vCPUs (AMD EPYC).", "Its runs, timed or not, include those on its reference."]}}